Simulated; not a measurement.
{"formula": "ZrAu3", "space_group": "Pmmn", "property": "relaxed structure and formation energy", "method": {"name": "r²SCAN", "program": "our DFT code", "known_error": "On alloys and other crystals with few anions or none in our tests, it missed measured formation enthalpies by 0.05 eV per atom and volumes by 1.5% on average."}, "notes": ["A learned potential took the relaxation's first steps, and DFT finished it. No distortion of lower symmetry was looked for, except any that an order of spins or orbitals brings, so the crystal may be unstable against one.", "The values with spin–orbit coupling rest on a further run, with no atom moved. All the others leave it out. In our tests on six compounds, our DFT code and VASP differed by 0.01 eV per atom on average in the coupling's effect on the formation energy.", "The hull is built from a list of measured and predicted phases of these elements, in the same method. Most of those were relaxed by a learned potential and then loosely by DFT, which in a few left the potential's cell as it was.", "In our tests the cohesive energies of 22 transition metals missed by 0.4 eV per atom on average, and a compound carries its elements' errors in proportion.", "The states at the Fermi level are averaged over about 0.1 eV.", "A label such as Au1 counts that element's sites, in the structure's order.", "The formation energy is relative to ω-Zr (lower in r²SCAN than its usual form) and fcc Au.", "Our list of phases has no other structure of this formula, so none was compared."], "structure": {"origin_choice": 2, "cell": {"a": 4.841, "b": 6.13, "c": 4.923}, "sites": [["Zr", "2a", 0.25, 0.25, 0.1612], ["Au", "2b", 0.25, 0.75, 0.1601], ["Au", "4e", 0.25, 0.5032, 0.6647]], "relaxed_in": "r²SCAN", "before_relaxation": {"source": "a calculated one from the Materials Project", "space_group": "Pmmn", "origin_choice": 2, "cell": {"a": 4.855, "b": 6.121, "c": 4.917}, "sites": [["Zr", "2a", 0.25, 0.25, 0.1609], ["Au", "2b", 0.25, 0.75, 0.1601], ["Au", "4e", 0.25, 0.5036, 0.6653]]}}, "values": {"formation_energy_eV_per_atom": -0.548, "energy_above_hull_meV_per_atom": 0, "cohesive_energy_eV_per_atom": 4.54, "band_gap_eV": 0.0, "states_at_fermi_level_per_eV_per_atom": 0.49, "unenhanced_sommerfeld_coefficient_mJ_per_K2_per_mol_of_atoms": 1.17, "density_g_per_cm3": 15.51, "volume_Å3_per_atom": 18.26, "magnetic_order": "none", "formation_energy_with_spin_orbit_eV_per_atom": -0.575, "band_gap_with_spin_orbit_eV": 0.0, "states_at_fermi_level_with_spin_orbit_per_eV_per_atom": 0.48, "dimensions_of_bonding": 3, "is_polar": false, "nearest_neighbours_Å": {"Au–Au": 2.87, "Zr–Au": 2.89}, "neighbours": {"Zr": "12 Au at 2.89 to 3.06 Å [anticuboctahedron]", "Au1": "8 Au (2 at 2.87, 2 at 2.91 and 4 at 3.00 Å) and 4 Zr (2 at 2.89 and 2 at 3.06 Å) [anticuboctahedron]", "Au2": "8 Au at 2.87 to 3.10 Å and 4 Zr (1 at 2.90, 1 at 2.92 and 2 at 2.98 Å) [anticuboctahedron]"}, "lowest_mixture_of_other_formulas": [{"formula": "ZrAu4", "space_group": "Pnma", "share_of_atoms": 0.625, "formation_energy_eV_per_atom": -0.464, "structure_is_from": "the Materials Project"}, {"formula": "ZrAu2", "space_group": "I4/mmm", "share_of_atoms": 0.375, "formation_energy_eV_per_atom": -0.637, "structure_is_from": "the Materials Project"}], "energy_above_that_mixture_meV_per_atom": -19}, "notes_on_the_results": {"notes": ["The relaxed crystal is itself among the listed phases, one from the Materials Project, and the Materials Project or the COD lists a sample in its space group.", "No lower state came from starting with parallel or opposed spins."]}, "run_times": {"relaxation_and_ground_state": ["Our DFT code, r²SCAN single point, 10 runs (8 atoms): from 6 s (250 k-points, light settings) to 57 s (200 k-points, spin-polarised, light settings) on 4 vCPUs, summing to 3.8 min.", "Our DFT code, r²SCAN single point, 4 runs (16 atoms, spin-polarised, light settings): from 15 s to 23 s (both of those: 108 k-points) on 16 vCPUs, summing to 73 s.", "Our DFT code, r²SCAN relaxation (8 atoms, 240 k-points, 6 steps): 45 s on 16 vCPUs (AMD EPYC).", "Our DFT code, r²SCAN single point with band energies (8 atoms, 300 k-points, bands at 264 k-points): 19 s on 16 vCPUs (Intel Xeon).", "Our DFT code, r²SCAN single point with density of states (8 atoms, 180 k-points, 1,440-point k-mesh for the density of states): 16 s on 16 vCPUs (Intel Xeon).", "Our DFT code, r²SCAN+SOC single point with density of states (8 atoms, 180 k-points, 1,440-point k-mesh for the density of states): 95 s on 16 vCPUs (AMD EPYC).", "Together these used 81 vCPU-minutes."]}}